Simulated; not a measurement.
{"formula": "CoSiF6", "space_group": "R-3", "property": "dielectric response", "method": {"name": "r²SCAN+U (U = 2.3 eV on Co) finite displacements for the vibrations and the Born charges, by forces and Berry phases, and HSE06 perturbation theory for the electronic permittivity, at 0 K, in its magnetic order", "program": "dft", "known_error": "In our tests of this method on magnetic insulators in which HSE06 gave a value, most of them with a U, the electronic permittivity was typically 5% from the measured one (12 crystals, whose mean errors reached 10%), and the static one typically 7% (15, many measured at room temperature, whose mean errors reached 21%)."}, "notes": ["Perturbation theory here doesn't take r²SCAN with spin, so the electronic permittivity is HSE06's, on the same structure.", "The indices and the reflectance, at normal incidence, hold well below the gap and above the vibrations, and the polarisability is by Clausius and Mossotti's relation. A single permittivity is a mean over directions, and the single index and the reflectance follow from the mean electronic permittivity. The principal indices are listed lowest first, and the birefringence is their spread.", "Tensors have x along a and y in the plane of a and b, and a Born tensor is that of the atom at its site's listed position, with a row for each direction of the field.", "The listed frequencies are harmonic, at Γ and transverse, with each degenerate set given once. Stability away from Γ wasn't calculated.", "The remaining notes are on the crystal's structure and ground state.", "In our tests on five chlorides and bromides, the gap in r²SCAN with a U was up to 1.5 eV too narrow. We have tested no fluoride, whose gap may be several eV too narrow.", "r²SCAN+U can choose the wrong magnetic order, or give one to a crystal that really has none."], "caution": "The crystal's structure or ground state is in some doubt; see the notes after the results.", "structure": {"cell": {"a": 4.904, "c": 12.834}, "sites": [["Co", "3a", 0, 0, 0], ["Si", "3b", 0, 0, 0.5], ["F", "18f", 0.0376, 0.4009, 0.2427]], "relaxed_in": "r²SCAN+U (U = 2.3 eV on Co)", "starting_structure": "a calculated one from the Alexandria database"}, "values": {"static_permittivity": 4.94, "electronic_permittivity": 2.08, "ionic_permittivity": 2.86, "refractive_index": 1.44, "principal_refractive_indices": [1.44, 1.44, 1.443], "birefringence": 0.003, "reflectance_below_the_gap": 0.033, "electronic_polarisability_Å3_per_formula_unit": 5.62, "static_permittivity_tensor": [[4.59, 0, 0], [0, 4.59, 0], [0, 0, 5.65]], "electronic_permittivity_tensor": [[2.07, 0, 0], [0, 2.07, 0], [0, 0, 2.08]], "born_charges_e": [{"site": "Co", "mean": 2.29, "tensor": [[2.26, -0.11, 0], [0.11, 2.26, 0], [0, 0, 2.36]]}, {"site": "Si", "mean": 3.76, "tensor": [[3.73, 0.34, 0], [-0.34, 3.73, 0], [0, 0, 3.84]]}, {"site": "F", "mean": -1.01, "tensor": [[-1.1, -0.32, 0.39], [-0.24, -0.9, 0.27], [0.39, 0.29, -1.03]]}], "infrared_active_frequencies_cm-1": [195, 224, 279, 325, 481, 502, 701, 704], "permittivity_that_each_adds": [0.74, 0.66, 0.34, 0.15, 0.02, 0.14, 0.53, 0.29], "other_optical_frequencies_cm-1": [136, 206, 394, 409, 478, 705], "highest_polar_longitudinal_frequency_cm-1": 852}, "ground_state": {"method": "r²SCAN+U", "program": "dft", "energy_above_hull_meV_per_atom": 0, "magnetic_order": "antiferromagnetic", "kind_of_order_is_decided_in_this_method": false}, "notes_on_the_results": {"notes": ["Of the 2.86 that the ions add to the mean permittivity, 0.74 comes from the vibration at 195 cm⁻¹ (kinetic energy 56% Co and 43% F), 0.66 from that at 224 cm⁻¹ (59% F and 40% Co) and 0.53 from that at 701 cm⁻¹ (51% Si and 49% F). The polar vibrations' mean frequency, weighted by what each adds and taken over inverse squares, is 265 cm⁻¹.", "The lowest optical vibration's kinetic energy is 100% F, and the highest one's 100% F.", "The structure's symmetry forbids piezoelectricity.", "For comparison, the crystal was relaxed again and calculated wholly in PBEsol, with a U of 3.32 eV on Co. Its volume there is 2.0% larger. Its gap on the k-mesh is then 3.48 eV. That gives a mean electronic permittivity of 2.24 and a static one of 5.39, with the lowest vibration at 120 cm⁻¹. That relaxation, and any run in PBEsol with phonons or Berry phases, count in this record's times, but not in its values.", "The remaining notes are on the crystal's structure and ground state.", "The magnetic order is undecided, since the lowest states are too close to rank with confidence."]}, "run_times": {"this_property": ["r²SCAN+U finite-difference Γ-point phonons with their ground state (16 atoms, 50 k-points, spin-polarised): 92 s on 16 vCPUs (AMD EPYC).", "r²SCAN+U single point with Berry-phase polarisation (16 atoms, 5×5×5 k-mesh, spin-polarised): 17 s on 4 vCPUs (AMD EPYC).", "r²SCAN+U single point with Berry-phase polarisation, 8 runs (16 atoms, 5×5×5 k-mesh, spin-polarised): 19 to 28 s each on 16 vCPUs (AMD EPYC), summing to 2.9 min.", "HSE06 single point (16 atoms, 16 k-points, spin-polarised): 36 s on 16 vCPUs (AMD EPYC).", "HSE06 DFPT permittivity and Born charges with their ground state (16 atoms, 16 k-points, further k-points of its own for the field's response, spin-polarised): 57 s on 16 vCPUs (AMD EPYC).", "PBEsol+U single point, 4 runs (16 atoms, spin-polarised): from 6 s to 8 s (both of those: 32 k-points, light settings) on 4 vCPUs (AMD EPYC), summing to 28 s.", "PBEsol+U single point (16 atoms, 256 k-points, spin-polarised): 7 s on 16 vCPUs (AMD EPYC).", "PBEsol+U search for the lowest filling of the orbitals, 2 runs (16 atoms, 16 k-points, spin-polarised, light settings): 4 to 12 s each on 4 vCPUs (AMD EPYC).", "PBEsol+U relaxation (16 atoms, 50 k-points, spin-polarised, 7 steps): 14 s on 4 vCPUs (AMD EPYC).", "PBEsol+U single point with band energies, 2 runs (16 atoms, 256 k-points, spin-polarised): 13 s (bands at 78 k-points) and 15 s (bands at 43 k-points) on 16 vCPUs (AMD EPYC).", "PBEsol+U DFPT Γ-point phonons, permittivity and Born charges with their ground state (16 atoms, 50 k-points, spin-polarised): 4.0 min on 16 vCPUs (AMD EPYC).", "Together these used 2.9 vCPU-hours."]}}